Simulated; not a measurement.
{"material": "amorphous Ga₀.₈Zr₀.₂O₀.₉₇N₀.₄₂ on 4H-SiC", "family": "amorphous insulators on GaN and silicon carbide", "design": {"channel": "4H-SiC", "host": "Ga", "guest": "Zr", "share": 0.2, "nitrogen": 0.3}, "what": "one periodic stack of amorphous Ga₀.₈Zr₀.₂O₀.₉₇N₀.₄₂ and 4H-SiC(0001), with two interfaces", "formula": "Ga40Zr10C120H24N24O56Si120", "method": "Quenched from the melt with the learned potential PET-MAD, and partly relaxed in r²SCAN with the channel's inner planes held. The barriers use this stack's line-up, HSE06 edges for the channel, and dielectric-dependent PBE0 edges for the vibrating glass. The channel is two mirrored halves, whose backs are capped with hydrogen and face each other across a gap.", "check_against_measurements": {"summary": "Barriers for holes were compared with 18 photoemission values from three groups, mostly of simple oxides on GaN. A change of insulator within one group's values was 0.63 eV off, against 1.03 eV for predicting no change, but among the metal oxides alone it was hardly better than predicting no change. Barriers for electrons failed the same check (1.6 eV off, no better than no change), and oxynitrides, the interface's own dipole and the other properties are unchecked.", "properties": {"barrier for holes": {"bar": "missed, with an error in a change of 0.63 eV, where 0.5 was allowed and predicting no change gives 1.03", "least_change_taken_as_resolved": "0.65 eV"}}, "failed": {"barrier for electrons": "an error in a change of 1.63 eV, against a bar of 0.50 and 1.60 for predicting no change"}}, "known_limit": "Against 12 measured cases on GaN and SiC, ten of this method's conduction edges were within about 0.8 eV, as often high as low. MgO's was about 3 eV too low, and that of an oxide of Al and Ti 1.5 eV too high. So a change in the barrier for electrons between insulators was no better than predicting none.", "caveats": ["By our own rule, a cell is partly crystallised if its cations' strongest Bragg peak is over half a perfect crystal's. Glassy ones have 0.15 to 0.4 of it, and some lie between.", "The hybrid's gaps of these glasses can miss those of real films by about 2 eV either way. Silica's is 9.9 eV against a measured 8.9 (Afanas'ev and Stesmans, 2000), and MgO's barriers on GaN are 2.3 eV for holes and 0.1 for electrons, against a measured 1.2 and 2.8 (Supardan and colleagues, 2019)."], "quench_ps": 13.8, "partly_crystallised": false, "strongest_bragg_peak_of_the_cations": 0.315, "barriers_ev": {"electrons": -0.728, "holes": 1.297}, "r2scan_gap_at_one_k_point_ev": 1.409, "largest_force_left_ev_angstrom": 0.092, "structure_from_learned_potential": {"lattice_angstrom": [[9.228, 5.328, 0.0], [-9.228, 5.328, 0.0], [0.0, 0.0, 47.912]], "sites_fractional": [["Si", 0.006, 0.506, 0.5698], ["Si", 0.1684, 0.8374, 0.5708], ["Si", 0.0011, 0.9984, 0.5725], ["Si", 0.1671, 0.3338, 0.5736], ["Si", 0.3315, 0.6696, 0.573], ["Si", 0.339, 0.1701, 0.5735], ["Si", 0.4997, 0.5018, 0.5719], ["Si", 0.6617, 0.8317, 0.5731], ["Si", 0.5025, 0.0038, 0.5721], ["Si", 0.6745, 0.3407, 0.5714], ["Si", 0.8355, 0.6722, 0.5704], ["Si", 0.8348, 0.1705, 0.5717], ["C", 0.1704, 0.6722, 0.5582], ["C", 0.3354, 0.0039, 0.5589], ["C", 0.1688, 0.1675, 0.5604], ["C", 0.3316, 0.5013, 0.5598], ["C", 0.4989, 0.8343, 0.5592], ["C", 0.5032, 0.3358, 0.5594], ["C", 0.6659, 0.6686, 0.5584], ["C", 0.8332, 0.9998, 0.5604], ["C", 0.6698, 0.1713, 0.5585], ["C", 0.8377, 0.5054, 0.558], ["C", 0.0021, 0.8367, 0.558], ["C", 0.0032, 0.3354, 0.5588], ["Si", 0.1679, 0.6679, 0.519], ["Si", 0.3338, 0.0011, 0.5196], ["Si", 0.1672, 0.1667, 0.5201], ["Si", 0.3327, 0.5002, 0.5199], ["Si", 0.4997, 0.8331, 0.5198], ["Si", 0.5003, 0.3333, 0.5197], ["Si", 0.6661, 0.6671, 0.5194], ["Si", 0.833, 0.9995, 0.52], ["Si", 0.6671, 0.1675, 0.5194], ["Si", 0.8336, 0.5005, 0.519], ["Si", 0.0003, 0.8342, 0.519], ["Si", 0.0008, 0.3334, 0.5194], ["C", 0.1667, 0.5, 0.5064], ["C", 0.3333, 0.8333, 0.5064], ["C", 0.1667, 1.0, 0.5064], ["C", 0.3333, 0.3333, 0.5064], ["C", 0.5, 0.6667, 0.5064], ["C", 0.5, 0.1667, 0.5064], ["C", 0.6667, 0.5, 0.5064], ["C", 0.8333, 0.8333, 0.5064], ["C", 0.6667, 1.0, 0.5064], ["C", 0.8333, 0.3333, 0.5064], ["C", 0.0, 0.6667, 0.5064], ["C", 0.0, 0.1667, 0.5064], ["Si", 0.1667, 0.5, 0.4669], ["Si", 0.3333, 0.8333, 0.4669], ["Si", 0.1667, 1.0, 0.4669], ["Si", 0.3333, 0.3333, 0.4669], ["Si", 0.5, 0.6667, 0.4669], ["Si", 0.5, 0.1667, 0.4669], ["Si", 0.6667, 0.5, 0.4669], ["Si", 0.8333, 0.8333, 0.4669], ["Si", 0.6667, 1.0, 0.4669], ["Si", 0.8333, 0.3333, 0.4669], ["Si", 0.0, 0.6667, 0.4669], ["Si", 0.0, 0.1667, 0.4669], ["C", 0.1667, 0.6667, 0.4537], ["C", 0.3333, 0.0, 0.4537], ["C", 0.1667, 0.1667, 0.4537], ["C", 0.3333, 0.5, 0.4537], ["C", 0.5, 0.8333, 0.4537], ["C", 0.5, 0.3333, 0.4537], ["C", 0.6667, 0.6667, 0.4537], ["C", 0.8333, 0.0, 0.4537], ["C", 0.6667, 0.1667, 0.4537], ["C", 0.8333, 0.5, 0.4537], ["C", 0.0, 0.8333, 0.4537], ["C", 0.0, 0.3333, 0.4537], ["Si", 0.1667, 0.6667, 0.4143], ["Si", 0.3333, 0.0, 0.4143], ["Si", 0.1667, 0.1667, 0.4143], ["Si", 0.3333, 0.5, 0.4143], ["Si", 0.5, 0.8333, 0.4143], ["Si", 0.5, 0.3333, 0.4143], ["Si", 0.6667, 0.6667, 0.4143], ["Si", 0.8333, 0.0, 0.4143], ["Si", 0.6667, 0.1667, 0.4143], ["Si", 0.8333, 0.5, 0.4143], ["Si", 0.0, 0.8333, 0.4143], ["Si", 0.0, 0.3333, 0.4143], ["C", 1.0, 0.5, 0.4013], ["C", 0.1667, 0.8333, 0.4013], ["C", 0.0, 0.0, 0.4013], ["C", 0.1667, 0.3333, 0.4013], ["C", 0.3333, 0.6667, 0.4013], ["C", 0.3333, 0.1667, 0.4013], ["C", 0.5, 0.5, 0.4013], ["C", 0.6667, 0.8333, 0.4013], ["C", 0.5, 1.0, 0.4013], ["C", 0.6667, 0.3333, 0.4013], ["C", 0.8333, 0.6667, 0.4013], ["C", 0.8333, 0.1667, 0.4013], ["Si", 1.0, 0.5, 0.3618], ["Si", 0.1667, 0.8333, 0.3618], ["Si", 0.0, 0.0, 0.3618], ["Si", 0.1667, 0.3333, 0.3618], ["Si", 0.3333, 0.6667, 0.3618], ["Si", 0.3333, 0.1667, 0.3618], ["Si", 0.5, 0.5, 0.3618], ["Si", 0.6667, 0.8333, 0.3618], ["Si", 0.5, 1.0, 0.3618], ["Si", 0.6667, 0.3333, 0.3618], ["Si", 0.8333, 0.6667, 0.3618], ["Si", 0.8333, 0.1667, 0.3618], ["C", 0.1667, 0.6667, 0.3486], ["C", 0.3333, 0.0, 0.3486], ["C", 0.1667, 0.1667, 0.3486], ["C", 0.3333, 0.5, 0.3486], ["C", 0.5, 0.8333, 0.3486], ["C", 0.5, 0.3333, 0.3486], ["C", 0.6667, 0.6667, 0.3486], ["C", 0.8333, 0.0, 0.3486], ["C", 0.6667, 0.1667, 0.3486], ["C", 0.8333, 0.5, 0.3486], ["C", 0.0, 0.8333, 0.3486], ["C", 0.0, 0.3333, 0.3486], ["H", 0.1667, 0.6667, 0.3263], ["H", 0.3333, 0.0, 0.3263], ["H", 0.1667, 0.1667, 0.3263], ["H", 0.3333, 0.5, 0.3263], ["H", 0.5, 0.8333, 0.3263], ["H", 0.5, 0.3333, 0.3263], ["H", 0.6667, 0.6667, 0.3263], ["H", 0.8333, 0.0, 0.3263], ["H", 0.6667, 0.1667, 0.3263], ["H", 0.8333, 0.5, 0.3263], ["H", 0.0, 0.8333, 0.3263], ["H", 0.0, 0.3333, 0.3263], ["Si", 0.0019, 0.5059, 0.9979], ["Si", 0.1672, 0.8393, 0.0012], ["Si", 0.9967, 0.0006, 0.9997], ["Si", 0.165, 0.3387, 0.9998], ["Si", 0.3365, 0.6702, 0.0005], ["Si", 0.3293, 0.171, 0.9982], ["Si", 0.5004, 0.5024, 0.9991], ["Si", 0.6646, 0.8349, 0.9999], ["Si", 0.4997, 0.003, 0.0003], ["Si", 0.6651, 0.3345, 0.9996], ["Si", 0.8314, 0.6643, 0.9985], ["Si", 0.8336, 0.1703, 1.0], ["C", 0.167, 0.6702, 0.013], ["C", 0.3337, 0.0066, 0.0129], ["C", 0.1649, 0.1701, 0.0126], ["C", 0.3344, 0.5017, 0.0129], ["C", 0.5, 0.8375, 0.0137], ["C", 0.498, 0.3346, 0.0121], ["C", 0.6663, 0.6674, 0.0127], ["C", 0.8318, 0.0024, 0.013], ["C", 0.6661, 0.1691, 0.0131], ["C", 0.8334, 0.4998, 0.0123], ["C", 0.997, 0.8334, 0.0126], ["C", 0.9999, 0.3387, 0.0126], ["Si", 0.1662, 0.6668, 0.0523], ["Si", 0.3335, 0.0016, 0.0524], ["Si", 0.1667, 0.1673, 0.0522], ["Si", 0.3337, 0.5001, 0.0524], ["Si", 0.5, 0.8342, 0.0527], ["Si", 0.4994, 0.3334, 0.052], ["Si", 0.6667, 0.6666, 0.0521], ["Si", 0.8331, 0.0004, 0.0523], ["Si", 0.6667, 0.1671, 0.0525], ["Si", 0.8337, 0.4999, 0.052], ["Si", 0.9989, 0.833, 0.0522], ["Si", 0.0, 0.3346, 0.0522], ["C", 0.1667, 0.5, 0.0656], ["C", 0.3333, 0.8333, 0.0656], ["C", 0.1667, 1.0, 0.0656], ["C", 0.3333, 0.3333, 0.0656], ["C", 0.5, 0.6667, 0.0656], ["C", 0.5, 0.1667, 0.0656], ["C", 0.6667, 0.5, 0.0656], ["C", 0.8333, 0.8333, 0.0656], ["C", 0.6667, 1.0, 0.0656], ["C", 0.8333, 0.3333, 0.0656], ["C", 0.0, 0.6667, 0.0656], ["C", 0.0, 0.1667, 0.0656], ["Si", 0.1667, 0.5, 0.1051], ["Si", 0.3333, 0.8333, 0.1051], ["Si", 0.1667, 1.0, 0.1051], ["Si", 0.3333, 0.3333, 0.1051], ["Si", 0.5, 0.6667, 0.1051], ["Si", 0.5, 0.1667, 0.1051], ["Si", 0.6667, 0.5, 0.1051], ["Si", 0.8333, 0.8333, 0.1051], ["Si", 0.6667, 1.0, 0.1051], ["Si", 0.8333, 0.3333, 0.1051], ["Si", 0.0, 0.6667, 0.1051], ["Si", 0.0, 0.1667, 0.1051], ["C", 0.1667, 0.6667, 0.1183], ["C", 0.3333, 0.0, 0.1183], ["C", 0.1667, 0.1667, 0.1183], ["C", 0.3333, 0.5, 0.1183], ["C", 0.5, 0.8333, 0.1183], ["C", 0.5, 0.3333, 0.1183], ["C", 0.6667, 0.6667, 0.1183], ["C", 0.8333, 0.0, 0.1183], ["C", 0.6667, 0.1667, 0.1183], ["C", 0.8333, 0.5, 0.1183], ["C", 0.0, 0.8333, 0.1183], ["C", 0.0, 0.3333, 0.1183], ["Si", 0.1667, 0.6667, 0.1577], ["Si", 0.3333, 0.0, 0.1577], ["Si", 0.1667, 0.1667, 0.1577], ["Si", 0.3333, 0.5, 0.1577], ["Si", 0.5, 0.8333, 0.1577], ["Si", 0.5, 0.3333, 0.1577], ["Si", 0.6667, 0.6667, 0.1577], ["Si", 0.8333, 0.0, 0.1577], ["Si", 0.6667, 0.1667, 0.1577], ["Si", 0.8333, 0.5, 0.1577], ["Si", 0.0, 0.8333, 0.1577], ["Si", 0.0, 0.3333, 0.1577], ["C", 1.0, 0.5, 0.1707], ["C", 0.1667, 0.8333, 0.1707], ["C", 0.0, 0.0, 0.1707], ["C", 0.1667, 0.3333, 0.1707], ["C", 0.3333, 0.6667, 0.1707], ["C", 0.3333, 0.1667, 0.1707], ["C", 0.5, 0.5, 0.1707], ["C", 0.6667, 0.8333, 0.1707], ["C", 0.5, 1.0, 0.1707], ["C", 0.6667, 0.3333, 0.1707], ["C", 0.8333, 0.6667, 0.1707], ["C", 0.8333, 0.1667, 0.1707], ["Si", 1.0, 0.5, 0.2102], ["Si", 0.1667, 0.8333, 0.2102], ["Si", 0.0, 0.0, 0.2102], ["Si", 0.1667, 0.3333, 0.2102], ["Si", 0.3333, 0.6667, 0.2102], ["Si", 0.3333, 0.1667, 0.2102], ["Si", 0.5, 0.5, 0.2102], ["Si", 0.6667, 0.8333, 0.2102], ["Si", 0.5, 1.0, 0.2102], ["Si", 0.6667, 0.3333, 0.2102], ["Si", 0.8333, 0.6667, 0.2102], ["Si", 0.8333, 0.1667, 0.2102], ["C", 0.1667, 0.6667, 0.2234], ["C", 0.3333, 0.0, 0.2234], ["C", 0.1667, 0.1667, 0.2234], ["C", 0.3333, 0.5, 0.2234], ["C", 0.5, 0.8333, 0.2234], ["C", 0.5, 0.3333, 0.2234], ["C", 0.6667, 0.6667, 0.2234], ["C", 0.8333, 0.0, 0.2234], ["C", 0.6667, 0.1667, 0.2234], ["C", 0.8333, 0.5, 0.2234], ["C", 0.0, 0.8333, 0.2234], ["C", 0.0, 0.3333, 0.2234], ["H", 0.1667, 0.6667, 0.2457], ["H", 0.3333, 0.0, 0.2457], ["H", 0.1667, 0.1667, 0.2457], ["H", 0.3333, 0.5, 0.2457], ["H", 0.5, 0.8333, 0.2457], ["H", 0.5, 0.3333, 0.2457], ["H", 0.6667, 0.6667, 0.2457], ["H", 0.8333, 0.0, 0.2457], ["H", 0.6667, 0.1667, 0.2457], ["H", 0.8333, 0.5, 0.2457], ["H", 0.0, 0.8333, 0.2457], ["H", 0.0, 0.3333, 0.2457], ["O", 0.458, 0.8469, 0.6633], ["Ga", 0.5436, 0.88, 0.7959], ["O", 0.39, 0.3896, 0.8215], ["N", 0.6649, 0.0458, 0.7757], ["Ga", 0.244, 0.889, 0.7871], ["N", 0.9259, 0.9373, 0.7002], ["O", 0.1073, 0.2167, 0.8529], ["O", 0.9671, 0.1234, 0.7501], ["O", 0.0025, 0.9854, 0.6079], ["O", 0.7037, 0.5953, 0.7104], ["O", 0.9201, 0.8265, 0.7561], ["Ga", 0.3354, 0.0853, 0.7342], ["O", 0.339, 0.6695, 0.9669], ["Ga", 0.7447, 0.2163, 0.7979], ["Ga", 0.4878, 0.0941, 0.829], ["O", 0.655, 0.5041, 0.9199], ["Ga", 0.6366, 0.1788, 0.6947], ["Ga", 0.1515, 0.7266, 0.7298], ["N", 0.3815, 0.8972, 0.8122], ["O", 0.1337, 0.7145, 0.7689], ["O", 0.7263, 0.0715, 0.7088], ["Ga", 0.5994, 0.5604, 0.6771], ["Ga", 0.1846, 0.0079, 0.6286], ["Ga", 0.8172, 0.8463, 0.6302], ["O", 0.8044, 0.8076, 0.9251], ["O", 0.3224, 0.3641, 0.8883], ["Zr", 0.1277, 0.6806, 0.6375], ["N", 0.4715, 0.9321, 0.8711], ["Zr", 0.5071, 0.6169, 0.8308], ["O", 0.0186, 0.5162, 0.6038], ["O", 0.3215, 0.7709, 0.711], ["O", 0.0863, 0.4526, 0.7515], ["O", 0.6263, 0.1603, 0.6551], ["N", 0.321, 0.1738, 0.9602], ["Ga", 0.5082, 0.3354, 0.9409], ["Ga", 0.1402, 0.1672, 0.9482], ["N", 0.3473, 0.1728, 0.6107], ["O", 0.8205, 0.6458, 0.9649], ["N", 0.6485, 0.8249, 0.6096], ["Zr", 0.342, 0.3425, 0.639], ["O", 0.1699, 0.9072, 0.7222], ["Ga", 0.849, 0.9913, 0.9147], ["O", 0.6526, 0.8278, 0.9666], ["N", 0.8347, 0.0162, 0.6499], ["N", 0.1587, 0.1584, 0.6544], ["O", 0.5408, 0.3852, 0.6556], ["Ga", 0.4869, 0.6188, 0.751], ["O", 0.8432, 0.1846, 0.6059], ["O", 0.6575, 0.331, 0.9647], ["O", 0.3468, 0.5289, 0.722], ["Ga", 0.1977, 0.6912, 0.9503], ["O", 0.1828, 0.8489, 0.9667], ["O", 0.1545, 0.3362, 0.9651], ["Ga", 0.3453, 0.5465, 0.8953], ["Ga", 0.0215, 0.3686, 0.9372], ["N", 0.4427, 0.0998, 0.7031], ["Ga", 0.0014, 0.1854, 0.634], ["N", 0.2857, 0.8146, 0.9187], ["Zr", 0.7618, 0.6844, 0.8911], ["O", 0.5054, 0.4994, 0.9641], ["N", 0.4335, 0.5658, 0.6627], ["O", 0.5671, 0.2375, 0.7991], ["O", 0.6504, 0.6096, 0.8543], ["Ga", 0.1123, 0.6542, 0.8936], ["N", 0.4849, 0.1593, 0.9191], ["N", 0.4966, 0.5003, 0.6076], ["O", 0.0027, 0.5962, 0.7086], ["Ga", 0.3523, 0.916, 0.6841], ["O", 0.361, 0.6246, 0.8547], ["O", 0.6448, 0.7995, 0.7373], ["Zr", 0.6226, 0.9801, 0.6376], ["Ga", 0.9801, 0.4442, 0.6815], ["Ga", 0.4309, 0.0825, 0.884], ["Ga", 0.3495, 0.6392, 0.6886], ["Ga", 0.4806, 0.8458, 0.9087], ["O", 0.9276, 0.5441, 0.6501], ["N", 0.3775, 0.1412, 0.8523], ["N", 0.1426, 0.4847, 0.9032], ["O", 0.1615, 0.8372, 0.6051], ["O", 0.5006, 0.0147, 0.9657], ["N", 0.2558, 0.0649, 0.7726], ["Zr", 0.4216, 0.2908, 0.7892], ["Ga", 0.6165, 0.6783, 0.943], ["O", 0.0191, 0.2864, 0.6989], ["O", 0.8115, 0.4824, 0.7582], ["N", 0.6843, 0.0195, 0.9085], ["N", 0.0205, 0.1778, 0.919], ["O", 0.8308, 0.1804, 0.966], ["Zr", 0.1289, 0.0162, 0.6883], ["Ga", 0.7528, 0.0182, 0.7457], ["O", 0.1782, 0.581, 0.6679], ["O", 0.8378, 0.3519, 0.9217], ["O", 0.2099, 0.1666, 0.7239], ["O", 0.7411, 0.6746, 0.6512], ["Ga", 0.8478, 0.5291, 0.9382], ["N", 0.1867, 0.8875, 0.6599], ["Ga", 0.0618, 0.012, 0.7523], ["O", 0.7834, 0.3626, 0.6969], ["Ga", 0.9756, 0.5017, 0.7738], ["O", 0.6834, 0.1357, 0.8348], ["O", 0.8173, 0.9033, 0.8759], ["O", 0.0002, 0.0063, 0.966], ["Ga", 0.5276, 0.1848, 0.6239], ["O", 0.4781, 0.6828, 0.787], ["O", 0.9353, 0.6438, 0.9044], ["Ga", 0.297, 0.2612, 0.8544], ["Ga", 0.8114, 0.5057, 0.7218], ["Zr", 0.1372, 0.3295, 0.7322], ["O", 0.3226, 0.6674, 0.6079], ["Zr", 0.6909, 0.9887, 0.8625], ["Ga", 0.8765, 0.0761, 0.6879], ["O", 0.9126, 0.378, 0.8024], ["N", 0.5127, 0.0161, 0.6069], ["O", 0.9503, 0.3149, 0.651], ["O", 0.1651, 0.3215, 0.6085], ["Ga", 0.1072, 0.2919, 0.8868], ["Ga", 0.4772, 0.6543, 0.6254], ["Ga", 0.339, 0.0023, 0.9438], ["Zr", 0.681, 0.1642, 0.9367], ["N", 0.6901, 0.3573, 0.6082], ["Ga", 0.6793, 0.5216, 0.6242], ["O", 0.8352, 0.6816, 0.6043], ["Ga", 0.8613, 0.3711, 0.6253], ["Ga", 0.3236, 0.7861, 0.8482], ["N", 0.5213, 0.689, 0.9089], ["Ga", 0.8061, 0.788, 0.7253], ["O", 0.1389, 0.713, 0.8577], ["O", 0.4692, 0.4384, 0.7618], ["O", 0.6167, 0.8437, 0.8297], ["N", 0.0153, 0.5224, 0.9606]]}, "structure_after_r2scan": {"lattice_angstrom": [[9.228, 5.328, 0.0], [-9.228, 5.328, 0.0], [0.0, 0.0, 47.912]], "sites_fractional": [["Si", 0.005, 0.5025, 0.57], ["Si", 0.167, 0.8334, 0.571], ["Si", 0.0009, 0.9963, 0.5722], ["Si", 0.1667, 0.3303, 0.5736], ["Si", 0.331, 0.6662, 0.5731], ["Si", 0.3388, 0.1668, 0.5735], ["Si", 0.4995, 0.4987, 0.5719], ["Si", 0.6614, 0.8285, 0.573], ["Si", 0.502, 0.001, 0.5723], ["Si", 0.6744, 0.3374, 0.5715], ["Si", 0.8354, 0.67, 0.5704], ["Si", 0.8336, 0.1666, 0.5717], ["C", 0.1696, 0.6689, 0.5584], ["C", 0.3343, 0.0004, 0.5591], ["C", 0.1688, 0.1652, 0.5604], ["C", 0.3314, 0.4987, 0.5599], ["C", 0.4982, 0.8315, 0.5594], ["C", 0.5031, 0.3331, 0.5595], ["C", 0.6657, 0.6659, 0.5584], ["C", 0.8328, 0.9973, 0.5603], ["C", 0.6692, 0.1683, 0.5585], ["C", 0.8375, 0.5032, 0.5582], ["C", 0.0018, 0.8343, 0.558], ["C", 0.0023, 0.3322, 0.559], ["Si", 0.1679, 0.6674, 0.5191], ["Si", 0.3335, 0.0004, 0.5196], ["Si", 0.1672, 0.1663, 0.5201], ["Si", 0.3326, 0.4997, 0.5199], ["Si", 0.4994, 0.8326, 0.5198], ["Si", 0.5003, 0.3328, 0.5197], ["Si", 0.666, 0.6666, 0.5194], ["Si", 0.8329, 0.999, 0.52], ["Si", 0.667, 0.1671, 0.5194], ["Si", 0.8336, 0.5003, 0.519], ["Si", 0.0003, 0.8338, 0.519], ["Si", 0.0006, 0.3328, 0.5195], ["C", 0.1667, 0.5, 0.5064], ["C", 0.3333, 0.8333, 0.5064], ["C", 0.1667, 1.0, 0.5064], ["C", 0.3333, 0.3333, 0.5064], ["C", 0.5, 0.6667, 0.5064], ["C", 0.5, 0.1667, 0.5064], ["C", 0.6667, 0.5, 0.5064], ["C", 0.8333, 0.8333, 0.5064], ["C", 0.6667, 1.0, 0.5064], ["C", 0.8333, 0.3333, 0.5064], ["C", 0.0, 0.6667, 0.5064], ["C", 0.0, 0.1667, 0.5064], ["Si", 0.1667, 0.5, 0.4669], ["Si", 0.3333, 0.8333, 0.4669], ["Si", 0.1667, 1.0, 0.4669], ["Si", 0.3333, 0.3333, 0.4669], ["Si", 0.5, 0.6667, 0.4669], ["Si", 0.5, 0.1667, 0.4669], ["Si", 0.6667, 0.5, 0.4669], ["Si", 0.8333, 0.8333, 0.4669], ["Si", 0.6667, 1.0, 0.4669], ["Si", 0.8333, 0.3333, 0.4669], ["Si", 0.0, 0.6667, 0.4669], ["Si", 0.0, 0.1667, 0.4669], ["C", 0.1667, 0.6667, 0.4537], ["C", 0.3333, 0.0, 0.4537], ["C", 0.1667, 0.1667, 0.4537], ["C", 0.3333, 0.5, 0.4537], ["C", 0.5, 0.8333, 0.4537], ["C", 0.5, 0.3333, 0.4537], ["C", 0.6667, 0.6667, 0.4537], ["C", 0.8333, 0.0, 0.4537], ["C", 0.6667, 0.1667, 0.4537], ["C", 0.8333, 0.5, 0.4537], ["C", 0.0, 0.8333, 0.4537], ["C", 0.0, 0.3333, 0.4537], ["Si", 0.1667, 0.6667, 0.4143], ["Si", 0.3333, 0.0, 0.4143], ["Si", 0.1667, 0.1667, 0.4143], ["Si", 0.3333, 0.5, 0.4143], ["Si", 0.5, 0.8333, 0.4143], ["Si", 0.5, 0.3333, 0.4143], ["Si", 0.6667, 0.6667, 0.4143], ["Si", 0.8333, 0.0, 0.4143], ["Si", 0.6667, 0.1667, 0.4143], ["Si", 0.8333, 0.5, 0.4143], ["Si", 0.0, 0.8333, 0.4143], ["Si", 0.0, 0.3333, 0.4143], ["C", 1.0, 0.5, 0.4013], ["C", 0.1667, 0.8333, 0.4013], ["C", 0.0, 0.0, 0.4013], ["C", 0.1667, 0.3333, 0.4013], ["C", 0.3333, 0.6667, 0.4013], ["C", 0.3333, 0.1667, 0.4013], ["C", 0.5, 0.5, 0.4013], ["C", 0.6667, 0.8333, 0.4013], ["C", 0.5, 1.0, 0.4013], ["C", 0.6667, 0.3333, 0.4013], ["C", 0.8333, 0.6667, 0.4013], ["C", 0.8333, 0.1667, 0.4013], ["Si", 1.0, 0.5, 0.3618], ["Si", 0.1667, 0.8333, 0.3618], ["Si", 0.0, 0.0, 0.3618], ["Si", 0.1667, 0.3333, 0.3618], ["Si", 0.3333, 0.6667, 0.3618], ["Si", 0.3333, 0.1667, 0.3618], ["Si", 0.5, 0.5, 0.3618], ["Si", 0.6667, 0.8333, 0.3618], ["Si", 0.5, 1.0, 0.3618], ["Si", 0.6667, 0.3333, 0.3618], ["Si", 0.8333, 0.6667, 0.3618], ["Si", 0.8333, 0.1667, 0.3618], ["C", 0.1667, 0.6667, 0.3486], ["C", 0.3333, 0.0, 0.3486], ["C", 0.1667, 0.1667, 0.3486], ["C", 0.3333, 0.5, 0.3486], ["C", 0.5, 0.8333, 0.3486], ["C", 0.5, 0.3333, 0.3486], ["C", 0.6667, 0.6667, 0.3486], ["C", 0.8333, 0.0, 0.3486], ["C", 0.6667, 0.1667, 0.3486], ["C", 0.8333, 0.5, 0.3486], ["C", 0.0, 0.8333, 0.3486], ["C", 0.0, 0.3333, 0.3486], ["H", 0.1667, 0.6667, 0.3263], ["H", 0.3333, 0.0, 0.3263], ["H", 0.1667, 0.1667, 0.3263], ["H", 0.3333, 0.5, 0.3263], ["H", 0.5, 0.8333, 0.3263], ["H", 0.5, 0.3333, 0.3263], ["H", 0.6667, 0.6667, 0.3263], ["H", 0.8333, 0.0, 0.3263], ["H", 0.6667, 0.1667, 0.3263], ["H", 0.8333, 0.5, 0.3263], ["H", 0.0, 0.8333, 0.3263], ["H", 0.0, 0.3333, 0.3263], ["Si", 0.0003, 0.5015, 0.9985], ["Si", 0.166, 0.8361, 0.0015], ["Si", 0.9953, 0.997, 1.0], ["Si", 0.1635, 0.3348, 0.0], ["Si", 0.335, 0.6675, 0.0008], ["Si", 0.3282, 0.1679, 0.9987], ["Si", 0.4997, 0.5001, 0.9993], ["Si", 0.6635, 0.8327, 0.0002], ["Si", 0.4982, 0.9997, 0.0008], ["Si", 0.664, 0.3315, 0.9998], ["Si", 0.831, 0.6611, 0.9987], ["Si", 0.832, 0.1667, 0.0004], ["C", 0.1657, 0.6672, 0.0131], ["C", 0.3325, 0.0036, 0.0131], ["C", 0.1637, 0.1671, 0.0128], ["C", 0.333, 0.499, 0.0128], ["C", 0.4987, 0.8345, 0.0138], ["C", 0.4974, 0.3324, 0.0121], ["C", 0.666, 0.6657, 0.0126], ["C", 0.8309, 0.9996, 0.0131], ["C", 0.665, 0.1664, 0.0132], ["C", 0.8321, 0.4966, 0.0125], ["C", 0.9964, 0.8306, 0.0128], ["C", 0.9987, 0.3351, 0.0128], ["Si", 0.166, 0.6663, 0.0524], ["Si", 0.3333, 0.0012, 0.0525], ["Si", 0.1664, 0.1668, 0.0523], ["Si", 0.3335, 0.4996, 0.0523], ["Si", 0.4998, 0.8337, 0.0527], ["Si", 0.4992, 0.333, 0.0521], ["Si", 0.6666, 0.6662, 0.0521], ["Si", 0.8328, 0.9998, 0.0524], ["Si", 0.6665, 0.1667, 0.0525], ["Si", 0.8334, 0.4992, 0.0521], ["Si", 0.9987, 0.8324, 0.0523], ["Si", 0.9998, 0.334, 0.0523], ["C", 0.1667, 0.5, 0.0656], ["C", 0.3333, 0.8333, 0.0656], ["C", 0.1667, 1.0, 0.0656], ["C", 0.3333, 0.3333, 0.0656], ["C", 0.5, 0.6667, 0.0656], ["C", 0.5, 0.1667, 0.0656], ["C", 0.6667, 0.5, 0.0656], ["C", 0.8333, 0.8333, 0.0656], ["C", 0.6667, 1.0, 0.0656], ["C", 0.8333, 0.3333, 0.0656], ["C", 0.0, 0.6667, 0.0656], ["C", 0.0, 0.1667, 0.0656], ["Si", 0.1667, 0.5, 0.1051], ["Si", 0.3333, 0.8333, 0.1051], ["Si", 0.1667, 1.0, 0.1051], ["Si", 0.3333, 0.3333, 0.1051], ["Si", 0.5, 0.6667, 0.1051], ["Si", 0.5, 0.1667, 0.1051], ["Si", 0.6667, 0.5, 0.1051], ["Si", 0.8333, 0.8333, 0.1051], ["Si", 0.6667, 1.0, 0.1051], ["Si", 0.8333, 0.3333, 0.1051], ["Si", 0.0, 0.6667, 0.1051], ["Si", 0.0, 0.1667, 0.1051], ["C", 0.1667, 0.6667, 0.1183], ["C", 0.3333, 0.0, 0.1183], ["C", 0.1667, 0.1667, 0.1183], ["C", 0.3333, 0.5, 0.1183], ["C", 0.5, 0.8333, 0.1183], ["C", 0.5, 0.3333, 0.1183], ["C", 0.6667, 0.6667, 0.1183], ["C", 0.8333, 0.0, 0.1183], ["C", 0.6667, 0.1667, 0.1183], ["C", 0.8333, 0.5, 0.1183], ["C", 0.0, 0.8333, 0.1183], ["C", 0.0, 0.3333, 0.1183], ["Si", 0.1667, 0.6667, 0.1577], ["Si", 0.3333, 0.0, 0.1577], ["Si", 0.1667, 0.1667, 0.1577], ["Si", 0.3333, 0.5, 0.1577], ["Si", 0.5, 0.8333, 0.1577], ["Si", 0.5, 0.3333, 0.1577], ["Si", 0.6667, 0.6667, 0.1577], ["Si", 0.8333, 0.0, 0.1577], ["Si", 0.6667, 0.1667, 0.1577], ["Si", 0.8333, 0.5, 0.1577], ["Si", 0.0, 0.8333, 0.1577], ["Si", 0.0, 0.3333, 0.1577], ["C", 1.0, 0.5, 0.1707], ["C", 0.1667, 0.8333, 0.1707], ["C", 0.0, 0.0, 0.1707], ["C", 0.1667, 0.3333, 0.1707], ["C", 0.3333, 0.6667, 0.1707], ["C", 0.3333, 0.1667, 0.1707], ["C", 0.5, 0.5, 0.1707], ["C", 0.6667, 0.8333, 0.1707], ["C", 0.5, 1.0, 0.1707], ["C", 0.6667, 0.3333, 0.1707], ["C", 0.8333, 0.6667, 0.1707], ["C", 0.8333, 0.1667, 0.1707], ["Si", 1.0, 0.5, 0.2102], ["Si", 0.1667, 0.8333, 0.2102], ["Si", 0.0, 0.0, 0.2102], ["Si", 0.1667, 0.3333, 0.2102], ["Si", 0.3333, 0.6667, 0.2102], ["Si", 0.3333, 0.1667, 0.2102], ["Si", 0.5, 0.5, 0.2102], ["Si", 0.6667, 0.8333, 0.2102], ["Si", 0.5, 1.0, 0.2102], ["Si", 0.6667, 0.3333, 0.2102], ["Si", 0.8333, 0.6667, 0.2102], ["Si", 0.8333, 0.1667, 0.2102], ["C", 0.1667, 0.6667, 0.2234], ["C", 0.3333, 0.0, 0.2234], ["C", 0.1667, 0.1667, 0.2234], ["C", 0.3333, 0.5, 0.2234], ["C", 0.5, 0.8333, 0.2234], ["C", 0.5, 0.3333, 0.2234], ["C", 0.6667, 0.6667, 0.2234], ["C", 0.8333, 0.0, 0.2234], ["C", 0.6667, 0.1667, 0.2234], ["C", 0.8333, 0.5, 0.2234], ["C", 0.0, 0.8333, 0.2234], ["C", 0.0, 0.3333, 0.2234], ["H", 0.1667, 0.6667, 0.2457], ["H", 0.3333, 0.0, 0.2457], ["H", 0.1667, 0.1667, 0.2457], ["H", 0.3333, 0.5, 0.2457], ["H", 0.5, 0.8333, 0.2457], ["H", 0.5, 0.3333, 0.2457], ["H", 0.6667, 0.6667, 0.2457], ["H", 0.8333, 0.0, 0.2457], ["H", 0.6667, 0.1667, 0.2457], ["H", 0.8333, 0.5, 0.2457], ["H", 0.0, 0.8333, 0.2457], ["H", 0.0, 0.3333, 0.2457], ["O", 0.4722, 0.8454, 0.6632], ["Ga", 0.5434, 0.8604, 0.7965], ["O", 0.3882, 0.3681, 0.822], ["N", 0.6708, 0.0266, 0.7771], ["Ga", 0.2461, 0.8705, 0.7868], ["N", 0.9301, 0.922, 0.7005], ["O", 0.1034, 0.1977, 0.8535], ["O", 0.9701, 0.1004, 0.7503], ["O", 0.0025, 0.984, 0.6076], ["O", 0.7041, 0.5752, 0.7099], ["O", 0.9208, 0.8016, 0.7552], ["Ga", 0.3378, 0.0698, 0.734], ["O", 0.3359, 0.6664, 0.967], ["Ga", 0.7445, 0.1968, 0.7991], ["Ga", 0.4858, 0.0737, 0.8299], ["O", 0.6496, 0.4864, 0.9196], ["Ga", 0.6413, 0.1609, 0.6951], ["Ga", 0.1544, 0.7118, 0.7297], ["N", 0.3803, 0.8781, 0.8124], ["O", 0.1366, 0.6958, 0.7687], ["O", 0.7305, 0.0545, 0.7099], ["Ga", 0.5983, 0.5432, 0.6768], ["Ga", 0.1906, 0.9987, 0.6282], ["Ga", 0.8167, 0.8353, 0.6296], ["O", 0.792, 0.7902, 0.926], ["O", 0.3169, 0.3475, 0.8887], ["Zr", 0.1306, 0.6679, 0.6371], ["N", 0.4645, 0.9116, 0.8712], ["Zr", 0.5029, 0.5973, 0.8312], ["O", 0.017, 0.5084, 0.604], ["O", 0.3249, 0.7558, 0.7111], ["O", 0.086, 0.4265, 0.7532], ["O", 0.6357, 0.1573, 0.6553], ["N", 0.32, 0.1692, 0.9606], ["Ga", 0.5041, 0.3247, 0.9411], ["Ga", 0.1381, 0.1605, 0.9485], ["N", 0.3491, 0.1674, 0.6107], ["O", 0.8234, 0.6389, 0.9653], ["N", 0.6483, 0.8179, 0.6097], ["Zr", 0.3389, 0.3347, 0.6384], ["O", 0.171, 0.8915, 0.7222], ["Ga", 0.8422, 0.9763, 0.9159], ["O", 0.6508, 0.8281, 0.9668], ["N", 0.8374, 0.0039, 0.6501], ["N", 0.1611, 0.146, 0.6543], ["O", 0.5357, 0.3686, 0.6552], ["Ga", 0.4875, 0.5985, 0.7514], ["O", 0.8384, 0.1746, 0.6061], ["O", 0.6559, 0.3254, 0.9647], ["O", 0.3462, 0.5104, 0.7226], ["Ga", 0.1918, 0.684, 0.9506], ["O", 0.1818, 0.8433, 0.967], ["O", 0.1515, 0.3287, 0.9653], ["Ga", 0.3382, 0.5306, 0.8951], ["Ga", 0.0162, 0.3573, 0.9376], ["N", 0.4486, 0.0819, 0.7039], ["Ga", 0.0023, 0.1703, 0.6337], ["N", 0.2769, 0.8024, 0.9185], ["Zr", 0.7556, 0.663, 0.8927], ["O", 0.5049, 0.4966, 0.9643], ["N", 0.4346, 0.5548, 0.663], ["O", 0.5643, 0.2153, 0.7994], ["O", 0.6427, 0.5927, 0.8558], ["Ga", 0.1068, 0.6389, 0.8938], ["N", 0.4798, 0.1454, 0.9192], ["N", 0.4972, 0.4954, 0.6078], ["O", 0.0055, 0.5766, 0.7095], ["Ga", 0.358, 0.9014, 0.6839], ["O", 0.3555, 0.605, 0.8546], ["O", 0.6479, 0.7798, 0.738], ["Zr", 0.6296, 0.9782, 0.6366], ["Ga", 0.9831, 0.4296, 0.6813], ["Ga", 0.4216, 0.0593, 0.8849], ["Ga", 0.3479, 0.619, 0.6896], ["Ga", 0.4708, 0.8308, 0.9092], ["O", 0.9313, 0.5333, 0.6509], ["N", 0.3732, 0.1211, 0.8527], ["N", 0.1357, 0.4681, 0.9031], ["O", 0.1581, 0.8292, 0.6055], ["O", 0.4974, 0.0098, 0.9661], ["N", 0.2569, 0.046, 0.7723], ["Zr", 0.4195, 0.2694, 0.7897], ["Ga", 0.6024, 0.6745, 0.9438], ["O", 0.0215, 0.2699, 0.6991], ["O", 0.8115, 0.4619, 0.7584], ["N", 0.6755, 0.0022, 0.9093], ["N", 0.0136, 0.1648, 0.9195], ["O", 0.8284, 0.1747, 0.9663], ["Zr", 0.1324, 0.0024, 0.6877], ["Ga", 0.7545, 0.9969, 0.7465], ["O", 0.1814, 0.571, 0.6682], ["O", 0.8327, 0.3394, 0.9222], ["O", 0.2155, 0.1516, 0.7232], ["O", 0.7383, 0.6627, 0.6513], ["Ga", 0.8435, 0.5152, 0.9396], ["N", 0.1955, 0.8777, 0.6599], ["Ga", 0.0632, 0.9873, 0.7516], ["O", 0.788, 0.3442, 0.6978], ["Ga", 0.9757, 0.4806, 0.7741], ["O", 0.6821, 0.1171, 0.8358], ["O", 0.8126, 0.8888, 0.877], ["O", 0.9991, 0.9998, 0.9663], ["Ga", 0.5299, 0.1813, 0.6246], ["O", 0.4786, 0.6638, 0.7871], ["O", 0.9309, 0.6297, 0.9051], ["Ga", 0.2934, 0.242, 0.855], ["Ga", 0.8135, 0.4878, 0.722], ["Zr", 0.1371, 0.3075, 0.7325], ["O", 0.3214, 0.6613, 0.6083], ["Zr", 0.686, 0.9684, 0.8634], ["Ga", 0.8783, 0.0596, 0.6882], ["O", 0.91, 0.3617, 0.8035], ["N", 0.5121, 0.0118, 0.6073], ["O", 0.9565, 0.3055, 0.6504], ["O", 0.1657, 0.3153, 0.6086], ["Ga", 0.1018, 0.2759, 0.8871], ["Ga", 0.4775, 0.6488, 0.6259], ["Ga", 0.335, 0.9963, 0.9446], ["Zr", 0.6765, 0.1514, 0.9371], ["N", 0.6916, 0.3519, 0.6084], ["Ga", 0.6785, 0.5142, 0.6235], ["O", 0.8344, 0.6786, 0.6045], ["Ga", 0.8615, 0.3608, 0.6256], ["Ga", 0.3176, 0.7654, 0.8482], ["N", 0.51, 0.6742, 0.9095], ["Ga", 0.8073, 0.7684, 0.7245], ["O", 0.1333, 0.6954, 0.8577], ["O", 0.466, 0.4169, 0.7623], ["O", 0.6121, 0.8234, 0.8305], ["N", 0.0125, 0.5134, 0.961]]}, "definitions": "The barrier for holes is the channel's valence edge less the insulator's, and that for electrons is the insulator's conduction edge less the channel's. By our own rule, the glass's valence edge passes over one filled level for every 20 anions, which in oxides usually puts it 0.2 to 0.7 eV under the highest, and with nitrogen can put it further. Its conduction edge passes over up to as many empty levels that are spread over fewer than ten atoms.", "run_times": ["r²SCAN and HSE06 on the channel's crystal (8 atoms): 8 s on 16 vCPUs (Intel Xeon).", "melt, quench and vibrations of the glass with PET-MAD, 6 runs (122 atoms): 2,583 to 2,715 s each on 4 vCPUs (AMD EPYC).", "r²SCAN relaxation of the glass in the DFT code, 6 runs (122 atoms): 161 to 732 s each on 16 vCPUs (AMD EPYC, Intel Xeon).", "levels of the glass in the DFT code, once with HSE06 and twice with dielectric-dependent PBE0, 6 runs (122 atoms): 351 to 738 s each on 16 vCPUs (AMD EPYC, Intel Xeon).", "melt and quench of the insulator on the channel with PET-MAD, 10 runs (298 atoms): 1,247 to 2,070 s each on 16 vCPUs (AMD EPYC, Intel Xeon).", "r²SCAN relaxation of the stack in the DFT code, 10 runs (394 atoms): 254 to 827 s each on 16 vCPUs (AMD EPYC, Intel Xeon)."]}